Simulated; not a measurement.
{"step": "Co(CO)(NO)* → Co(NO)* + CO*", "face": "CoSi(100)", "about": "Part of a network of reactions for the thermal atomic layer deposition of CoSi on itself. The slab was cut from the crystal at rev-vdW-DF2's lattice (a = 4.419 Å), and is 7.5 Å thick, with its lowest 50% of atoms held and Co and Si outermost. In rev-vdW-DF2 it had the lowest surface energy, by only 1 to 3%, of 29 endings of 6 low-index faces that aren't polar, each in its smallest cell, at chemical potentials midway between those of the film's equilibria with its two neighbouring solids. In rev-vdW-DF2's tests of this slab with Cl, CO and an adatom, a finer k-mesh than the energies' moved an energy of adsorption by up to 0.008 eV (0.5%), a wider cell (where the site was the same) by 0.005 eV (0.3%), and more held layers by 0.01 eV (0.7%), where the percentages are of those energies' mean size. The clean slab has no moment in rev-vdW-DF2, but r²SCAN+rVV10 has a magnetic state that is 20 meV an atom lower, which isn't used.", "method": "Plane-wave PAW DFT in our DFT code. rev-vdW-DF2 made the structures and vibrations, from starts that learned potentials proposed, and r²SCAN+rVV10, optB88-vdW and RPBE are single points on those structures. optB88-vdW is close kin to rev-vdW-DF2, so their agreement shows little, and RPBE has no dispersion, so it binds large fragments too weakly. A star marks what is adsorbed. Each fragment is alone in its cell on a clean face, where a film that grows is crowded and rough. Energies are electronic, with no zero-point energy unless they say so. The slab is Co48Si48, with its lowest 48 atoms held, in a cell of 1.17 nm² by 25 Å, with a dipole correction. Its k-mesh is 2×2 shifted for structures and 3×3 for energies, which are extrapolated from a Gaussian smearing of 0.2 eV. Each energy had a search for lower electronic states. rev-vdW-DF2's also tested for a magnet, and the other methods have spin only where it found one. Wavenumbers are with the slab held still, so by the reduced mass the stretch of a bond to one of its atoms is too low, by up to about half where that atom is much the lighter. Reactants and products are each at their lowest found, and apart, from runs that aren't among those timed here. Atoms count as bonded within 1.22 times the sum of their covalent radii plus 0.1 Å, and hollows of different stacking aren't told apart.", "search": "The learned potential PET-MAD began 18 scans and 40 guesses with the bonds half made, and refined the lowest, which it also tried at 24 other places. Another learned potential climbed from 32 copies of the lowest tops. DFT tried 5 of the lowest paths, and a lower one may exist. Moves between sites and conformers are taken to be faster than the step. One calculator jumped between all these structures, which is the likely cause of any warning on its trajectory's energy.", "known_errors": ["Against 15 barriers of small molecules on Ru, Rh, Ir and NiAl, derived from measurements (three are those of functionals that match molecular beams, one of them RPBE), the mean absolute error was 0.41 eV (46% of the mean size) in rev-vdW-DF2, 0.50 (55%) in r²SCAN+rVV10, 0.35 (39%) in optB88-vdW and 0.16 (18%) in RPBE. On average rev-vdW-DF2 put the 7 from the gas 0.56 eV (77%) too low, the 5 splittings on the surface 0.29 eV (31%) too low and the 3 recombinations 0.28 eV (22%) too high. In rev-vdW-DF2, 29 differences between them of over 0.2 eV (0.87 on average) were 58% off, and 86% had the right sign. So rev-vdW-DF2 missed our pass mark (0.2 eV and 25%, with differences under 50% off and 85% right in sign). RPBE met it. Trends between faces are barely tested. No measured case had a halogen, a precursor or a large ligand, or was on Mo or a silicide.", "In all 26 whole reactions that were checked against tabulated enthalpies (of metal halides, carbonyls and RuO₄), all four methods put the way from the gaseous precursor to the film too far uphill, by a mean 1.6 to 1.9 eV a molecule (47% to 57% of the mean size). Their spread doesn't show this error, and how it's shared among the steps is unknown.", "A random 162 steps were searched again on PET-MAD alone, about three times as hard and from another seed. In rev-vdW-DF2 its top was over 0.1 eV lower (about 14% of a typical barrier) in 24, and that much higher in 11. Only 10 of the lower ones were converged saddles that lead to the products, and those were at most 0.5 eV lower.", "As a test of the program alone, VASP made r²SCAN+rVV10 single points on the same structures for 1099 steps of smaller fragments without spin. Its barriers differed from our DFT code's by a mean 0.004 eV (0.6% of their mean size), and by at most 0.03."], "outcome": "The top is a saddle that was converged on DFT's forces, with a negative curvature along its mode. DFT relaxations from its two sides gave the structures before and after it. Those could stop at 0.05 eV/Å, so either may be a shelf and no true minimum.", "top_above_the_reactants_eV": {"rev-vdW-DF2": 0.39, "r²SCAN+rVV10": 0.45, "optB88-vdW": 0.4, "RPBE": 0.3, "range": "0.15 eV, 39% of their mean size (0.06 eV without RPBE)"}, "reaction_energy_eV": {"rev-vdW-DF2": 0.1, "r²SCAN+rVV10": 0.08, "optB88-vdW": 0.12, "RPBE": 0.1, "range": "0.04 eV, of values near zero (0.04 eV without RPBE)", "signs": "agree"}, "rates": {"about": "By transition-state theory, at kT/h over the highest in free energy of the top and the two sides, with no tunnelling, diffusion or count of equivalent paths. Where two fragments meet, a constant is per site, and is to be multiplied by both coverages. The adsorbate's atoms vibrate harmonically on a rigid slab, with imaginary modes and those under 50 cm⁻¹ raised to that, which understates the entropy of what is loosely bound.", "°C": [200, 300, 400], "forward": {"rev-vdW-DF2_zero_point_change_to_the_top_eV": -0.02, "rev-vdW-DF2_prefactor_over_the_top_at_300_°C_per_s": "1.6e+13", "log10_rate_constant_per_s": {"rev-vdW-DF2": [9.2, 10.0, 10.5], "r²SCAN+rVV10": [8.6, 9.4, 10.0], "optB88-vdW": [9.2, 9.9, 10.4], "RPBE": [10.2, 10.8, 11.2], "range": [1.6, 1.4, 1.2], "range_without_RPBE": [0.6, 0.6, 0.5]}}, "backward": {"rev-vdW-DF2_zero_point_change_to_the_top_eV": -0.01, "rev-vdW-DF2_prefactor_over_the_top_at_300_°C_per_s": "1.5e+13", "log10_rate_constant_per_s": {"rev-vdW-DF2": [10.1, 10.7, 11.1], "r²SCAN+rVV10": [9.2, 10.0, 10.5], "optB88-vdW": [10.3, 10.8, 11.2], "RPBE": [11.1, 11.5, 11.8], "range": [1.9, 1.5, 1.3], "range_without_RPBE": [1.1, 0.8, 0.7]}}}, "in_rev-vdW-DF2": {"apart": {"Co(CO)(NO)*": "Co to 2 Co and 2 Si; N to 1 Co", "Co(NO)*": "Co to 2 Co and 2 Si; N to 1 Co", "CO*": "C to 1 Co"}, "along_the_path": {"before": {"eV_against_the_top_on_the_structures_mesh": -0.28, "parting_Co1–C2_Å": 1.95, "bonded": "Co to 2 Co and 2 Si; C to 1 Co"}, "top": {"eV_against_the_top_on_the_structures_mesh": 0.0, "parting_Co1–C2_Å": 3.05, "bonded": "Co to 2 Co and 2 Si; C to 1 Co"}, "after": {"eV_against_the_top_on_the_structures_mesh": -0.11, "parting_Co1–C2_Å": 3.62, "bonded": "Co to 2 Co and 3 Si; C to 1 Co"}}, "at_the_top": {"bonds_to_the_slab_Å": {"Co1–Si(s)": [2.25, 2.25], "Co1–Co(s)": [2.52, 2.61], "C2–Co(s)": [1.75]}, "own_bonds_Å": {"C2–O3": 1.16, "Co1–N4": 1.64, "N4–O5": 1.17}, "bader_charge_e": -0.38, "bader_charges_e": {"Co1": 0.15, "C2": 0.89, "O3": -1.11, "N4": 0.06, "O5": -0.37}, "work_function_eV": {"clean": 4.79, "with_it": 5.2}, "d_band_centre_of_the_bonded_atoms_when_clean_eV": -1.15, "largest_move_of_a_slab_atom_Å": 0.21, "wavenumbers_cm-1": "95i 35 50 58 92 173 179 251 385 421 441 446 615 1797 1985", "structure_Å": "Co1 0.00 0.00 1.18; C2 2.78 1.07 1.81; O3 3.04 1.27 2.92; N4 0.09 0.00 2.82; O5 0.30 0.02 3.97; Co(s) -1.36 0.28 -0.93; Si(s) 0.82 -0.70 -0.79; Si(s) 0.20 1.97 0.12; Co(s) -0.70 -2.20 -0.03; Co(s) 2.47 0.81 0.11"}}, "run_times": ["a search for a fragment's poses with the learned potential PET-MAD (101 atoms): 1,144 s on 16 vCPUs (AMD EPYC).", "a search for a step's saddles with the learned potential PET-MAD (101 atoms): 3,688 s on 16 vCPUs (AMD EPYC).", "rev-vdW-DF2 search for a saddle and its ends in our DFT code, with the learned potential PET-MAD choosing the steps, 2 runs (101 atoms): 1,670 to 2,293 s each on 16 vCPUs (AMD EPYC).", "rev-vdW-DF2 relaxation of a slab in our DFT code (96 atoms): 26 s on 16 vCPUs (AMD EPYC).", "rev-vdW-DF2 single point on a slab in our DFT code, with a search for lower electronic states, 2 runs (96 atoms): 18 to 381 s each on 16 vCPUs (AMD EPYC).", "r²SCAN+rVV10 single point on a slab in our DFT code, with a search for lower electronic states, 2 runs (96 to 101 atoms): 169 to 173 s each on 16 vCPUs (AMD EPYC).", "optB88-vdW single point on a slab in our DFT code, with a search for lower electronic states, 2 runs (96 to 101 atoms): 42 to 62 s each on 16 vCPUs (AMD EPYC).", "RPBE single point on a slab in our DFT code, with a search for lower electronic states, 2 runs (96 to 101 atoms): 36 to 74 s each on 16 vCPUs (AMD EPYC).", "searches for saddles and their ends with a learned potential, and not DFT (101 atoms): 30 s on one shared H100.", "rev-vdW-DF2 single point on a slab in our DFT code, with a search for lower electronic states (101 atoms): 412 s on 32 vCPUs (AMD EPYC).", "rev-vdW-DF2 force constants of an adsorbate by finite differences in our DFT code (101 atoms): 2,187 s on 16 vCPUs (AMD EPYC)."]}